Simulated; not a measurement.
{"formula": "Ga3AlAs4", "space_group": "P-43m", "property": "a dopant's or impurity's charge states, levels and formation energy", "of": {"defect": "Ge on Ga's site"}, "series": ["Guests on Ga's site in Ga3AlAs4 (P-43m)", "Ge on Ga's site in different crystals"], "results": {"r²SCAN": {"method": {"name": "r²SCAN supercell at one k-point, searched from several starting structures in PBEsol, corrected for its size, and set against HSE06's band edges, with the energies of the states that are stable or nearly so from a larger supercell of 96 atoms at four k-points", "program": "VASP 6.6.1 for the supercells and the alignment of the band edges, and our DFT code for the host's permittivities, gap in HSE06 and competing phases, with our own scripts for the search, the relaxations and the size correction", "known_error": "As it's run here, 16 levels of single donors were 0.12 eV from measured ones on average, or 39% of their mean depth. It gave no value for 4 more, which may be the harder ones. The tests of the method as it's run here weren't blind: the calculation, and our rules for which values count, were refined after results on those cases had been seen, though nothing was fitted to them. With earlier builds and no larger supercell, a blind test missed our pass mark on 20 donors, whose depths were 0.15 eV from measured ones on average (75% of the mean depth). Formation energies were checked only for 8 interstitial 3d metals in Si, and were 0.43 eV (16%) from measured ones on average, and mostly too low.", "formation_energies": "They are VASP's, all shifted by under 0.01 eV, which is our DFT code's difference from it on single points at a charge of +1, each with its own elements. That is because VASP's PAW files here are lighter."}, "values": {"host_band_gap_in_HSE06_eV": 1.67, "stable_charges": [1, 0], "transition_levels": [{"charges": "+1/0", "rests_on": "a hydrogen-like model with r²SCAN's band mass", "above_valence_band_eV": 1.66, "below_conduction_band_eV": 0.01, "kind": "shallow donor"}], "formation_energy_with_fermi_level_at_valence_band_top_eV": {"+1": -0.43, "0": 1.23, "-1": 2.92}, "formation_energy_with_fermi_level_in_mid_gap_eV": 0.4, "growth_for_these_energies": {"favours_the_defect": "most", "chemical_potentials_from_elements_at_0_K_eV": {"Ge": -0.05, "Ga": -0.83}, "in_equilibrium_with": ["solid GeAs from the Materials Project", "solid GaAs from the Materials Project"]}}, "bader_charges": {"method": "Bader's partition of r²SCAN's density in our DFT code, on VASP's structures and spins, in units of e. They are usually much smaller than formal charges.", "by_the_cell's_charge": {"+1": {"guest": 0.55, "atom_that_it_replaces": 0.77, "nearest_neighbours": [{"element": "As", "count": 4, "mean_charge": -0.95, "in_the_perfect_crystal": -1.1}]}}}, "second_code": {"method": "Our DFT code repeated the stable states in r²SCAN as single points on VASP's structures and spins, with its own PAW files and its own energies of the elements. It then searched each for a lower electronic state, with the spin free and the atoms held. The structures, the band edges, any change in a larger supercell and any hydrogen-like estimate are taken from the first calculation, so those aren't checked.", "formation_energy_from_the_elements_in_mid_gap": {"VASP_eV": 1.19, "dft_eV": 1.19, "difference_as_percent": 0.3}, "search_by_charge": {"+1": "It found no state more than 0.05 eV lower."}}}, "HSE06": {"method": {"name": "HSE06 supercell at one k-point, with the atoms relaxed from where r²SCAN left them after a search in PBEsol, and corrected for its size, with r²SCAN's changes of energy in a larger supercell of 96 atoms at four k-points", "program": "Our DFT code, after the semilocal runs in VASP 6.6.1, with our own scripts for the search, the relaxations and the size correction", "known_error": "As it's run here, 19 levels of single donors were 0.10 eV from measured ones on average, or 32% of their mean depth. It gave no value for 1 more, which may be the harder ones. The tests of the method as it's run here weren't blind: the calculation, and our rules for which values count, were refined after results on those cases had been seen, though nothing was fitted to them. With an earlier build of VASP, no larger supercell and the atoms held, a blind test missed our pass mark on 20 donors, whose depths were 0.13 eV from measured ones on average (59% of the mean depth)."}, "values": {"host_band_gap_eV": 1.67, "stable_charges": [1, 0], "transition_levels": [{"charges": "+1/0", "above_valence_band_eV": 1.65, "below_conduction_band_eV": 0.02, "doubt": "One of its states may have a widely spread carrier, so it is less sure"}]}}, "DD-RSH-CAM": {"method": {"name": "DD-RSH-CAM supercell at one k-point, with the atoms relaxed from where r²SCAN left them after a search in PBEsol, and corrected for its size, with r²SCAN's changes of energy in a larger supercell of 96 atoms at four k-points", "program": "Our DFT code, after the semilocal runs in VASP 6.6.1, with our own scripts for the search, the relaxations and the size correction", "known_error": "As it's run here, 20 levels of single donors were 0.15 eV from measured ones on average, or 50% of their mean depth, and mostly too deep. The tests of the method as it's run here weren't blind: the calculation, and our rules for which values count, were refined after results on those cases had been seen, though nothing was fitted to them. With an earlier build of VASP, no larger supercell and the atoms held, a blind test missed our pass mark on 17 donors, whose depths were 0.19 eV from measured ones on average (79% of the mean depth)."}, "values": {"host_band_gap_eV": 1.89, "stable_charges": [1, 0, -1], "transition_levels": [{"charges": "+1/0", "above_valence_band_eV": 1.71, "below_conduction_band_eV": 0.18, "doubt": "One of its states may have a widely spread carrier, so it is less sure"}, {"charges": "0/-1", "above_valence_band_eV": 1.84, "below_conduction_band_eV": 0.05, "doubt": "One of its states may have a widely spread carrier, so it is less sure"}]}}}, "agreement": "The functionals r²SCAN, HSE06 and DD-RSH-CAM agree that this defect can turn positive (a donor level), but not on whether it can also turn negative (an acceptor level): in r²SCAN and HSE06 it is stable at a charge of +1 and 0; in DD-RSH-CAM at +1, 0 and −1. A level counts here however deep it is, and needn't dope the crystal. The one level that can be compared is (+1/0): r²SCAN, HSE06 and DD-RSH-CAM put it 99%, 99% and 90% of the way up their gaps, and differ by 9% of the gap. In r²SCAN it is taken as shallow, with a hydrogen-like model's depth. These results aren't independent: the hybrids start from r²SCAN's structures and spins, or from each other's, and try no other charge, and r²SCAN takes HSE06's band edges.", "formation_energy_from_the_elements_in_mid_gap": {"about": "The guest comes from its element at 0 K, and any atom that it replaces returns to its own, so no compound limits their chemical potentials. The Fermi level is in the middle of HSE06's gap, and each method has its own lowest charge there. The elements have r²SCAN's structures and magnetic orders in each method, but for weak moments and moves worth under 0.05 eV, and any change that r²SCAN found in a larger supercell is added in each. Unless it's noted otherwise, the r²SCAN and rev-vdW-DF2 values are VASP's, shifted by our DFT code's difference from it on single points in r²SCAN. The HSE06 value comes from the same code and supercells as its levels, with no dispersion forces. The rev-vdW-DF2 value comes from single points in VASP on r²SCAN's structures and spins, at each charge within 0.5 eV of the lowest in r²SCAN. HSE06's and rev-vdW-DF2's formation energies haven't been checked against measurements.", "r²SCAN": {"program": "VASP, shifted towards our DFT code", "charge": 1, "energy_eV": 1.19}, "HSE06": {"program": "our DFT code", "charge": 1, "energy_eV": 1.13, "by_charge_with_fermi_level_at_valence_band_top_eV": {"+1": 0.29, "0": 1.95}}, "rev-vdW-DF2": {"program": "VASP, shifted towards our DFT code", "charge": 1, "energy_eV": 1.0}, "agreement": {"on_the_sign": "they agree", "spread_eV": 0.19, "spread_as_percent_of_the_mean_size": 17}}, "explaining_quantities": {"about": "These are for the first supercell, and the charges that came out stable, except those whose energy is only an estimate. Each functional relaxes from the last one's structure, and stops once it's predicted to gain under 8 meV more (16 in r²SCAN, after its first step), so distances may be a few hundredths of an Å off its own minimum, or still the last one's. One k-point can split bonds that should be equal, by as much as 6% for a soft centre in a narrow gap, and so a splitting of that size doesn't show a real distortion. A guest's move off its site may be false too. Orbitals are Kohn–Sham ones at the supercell's one k-point, which misses the band edges, and count from that functional's own valence-band top with no correction for the cell's charge, so they aren't transition levels. The nearest atoms needn't all be bonded.", "host_band_edges_on_r²SCAN's_structure_with_the_mean_potentials_aligned": {"r²SCAN": {"valence_band_top_eV": 0.0, "conduction_band_bottom_eV": 1.28}, "HSE06": {"valence_band_top_eV": -0.18, "conduction_band_bottom_eV": 1.49}}, "host_static_permittivity_in_r²SCAN_principal_values": [12.6, 12.6, 12.6], "r²SCAN": {"moments_and_shares": "within VASP's atomic spheres", "nearest_atoms_of_the_replaced_atom_Å": {"As": [2.46, 2.46, 2.46, 2.46]}, "by_charge": {"+1": {"no_atom_moved_in_this_functional": true, "nearest_atoms_Å": {"As": [2.46, 2.46, 2.46, 2.46]}, "guest_off_its_site_Å": 0.0, "largest_move_of_a_host_atom_Å": 0.04, "the_cell's_moment_μB": 0, "highest_filled_orbital": {"eV": -0.71, "percent_on_the_guest": 0}, "lowest_empty_orbital": {"eV": 1.56, "percent_on_the_guest": 22}}}}, "HSE06": {"moments_and_shares": "Hirshfeld's and Voronoi's, in our DFT code", "nearest_atoms_of_the_replaced_atom_Å": {"As": [2.46, 2.46, 2.46, 2.46]}, "by_charge": {"+1": {"no_atom_moved_in_this_functional": true, "nearest_atoms_Å": {"As": [2.46, 2.46, 2.46, 2.46]}, "guest_off_its_site_Å": 0.0, "largest_move_of_a_host_atom_Å": 0.04, "the_cell's_moment_μB": 0, "highest_filled_orbital": {"eV": -0.75, "percent_on_the_guest": 0}, "lowest_empty_orbital": {"eV": 1.96, "percent_on_the_guest": 11}}, "0": {"no_atom_moved_in_this_functional": true, "nearest_atoms_Å": {"As": [2.51, 2.52, 2.52, 2.52]}, "guest_off_its_site_Å": 0.01, "largest_move_of_a_host_atom_Å": 0.07, "the_cell's_moment_μB": 1, "moment_on_the_guest_μB": 0.13, "highest_filled_orbital": {"eV": 1.54, "percent_on_the_guest": 13}, "lowest_empty_orbital": {"eV": 2.01, "percent_on_the_guest": 11}}}}, "DD-RSH-CAM": {"moments_and_shares": "Hirshfeld's and Voronoi's, in our DFT code", "nearest_atoms_of_the_replaced_atom_Å": {"As": [2.46, 2.46, 2.46, 2.46]}, "by_charge": {"+1": {"nearest_atoms_Å": {"As": [2.45, 2.45, 2.45, 2.45]}, "guest_off_its_site_Å": 0.0, "largest_move_of_a_host_atom_Å": 0.04, "the_cell's_moment_μB": 0, "highest_filled_orbital": {"eV": -0.73, "percent_on_the_guest": 0}, "lowest_empty_orbital": {"eV": 2.06, "percent_on_the_guest": 9}}, "0": {"no_atom_moved_in_this_functional": true, "nearest_atoms_Å": {"As": [2.52, 2.52, 2.52, 2.52]}, "guest_off_its_site_Å": 0.01, "largest_move_of_a_host_atom_Å": 0.07, "the_cell's_moment_μB": 1, "moment_on_the_guest_μB": 0.13, "highest_filled_orbital": {"eV": 1.53, "percent_on_the_guest": 12}, "lowest_empty_orbital": {"eV": 2.07, "percent_on_the_guest": 10}}, "-1": {"nearest_atoms_Å": {"As": [2.47, 2.47, 2.48], "Al": [2.91], "Ga": [3.05, 3.06]}, "guest_off_its_site_Å": 1.41, "largest_move_of_a_host_atom_Å": 0.28, "the_cell's_moment_μB": 0, "highest_filled_orbital": {"eV": 0.4, "percent_on_the_guest": 27}, "lowest_empty_orbital": {"eV": 2.3, "percent_on_the_guest": 5}}}}}, "structure": {"host": {"relaxed_in": "r²SCAN", "relaxed_by": "our DFT code", "cell": {"a": 5.671}, "sites": [["Ga", "3c", 0, 0.5, 0.5], ["Al", "1a", 0, 0, 0], ["As", "4e", 0.2498, 0.2498, 0.2498]], "starting_structure": "an ordered model of a disordered alloy, made by putting other elements into a structure from the Materials Project or the Crystallography Open Database and relaxing it with the learned potential PET-OMat"}, "defect_in_r²SCAN": {"supercell_vectors_Å": [[-5.671, -5.671, 5.671], [-5.671, 5.671, 5.671], [-5.671, 0.0, -11.342]], "the_16_nearest_atoms_from_the_guest_by_charge_Å": {"+1": [["As", 1.43, -1.41, -1.42], ["As", -1.42, 1.42, -1.42], ["As", -1.43, -1.42, 1.42], ["As", 1.43, 1.42, 1.42], ["Al", -0.03, -2.83, -2.84], ["Al", 0.04, -2.83, 2.84], ["Ga", -2.84, -2.84, -0.04], ["Ga", 2.85, -2.84, 0.04], ["Al", -0.02, 2.84, 2.84], ["Al", 0.02, 2.84, -2.84], ["Ga", -2.85, 2.84, 0.03], ["Ga", 2.85, 2.84, -0.03], ["Ga", -2.84, 0.04, 2.85], ["Ga", 2.85, -0.03, 2.84], ["Ga", -2.85, -0.03, -2.85], ["Ga", 2.85, 0.04, -2.85]]}}}, "notes": {"on all the methods": ["Charges from +1 to −1 were calculated, in a supercell of 48 atoms whose images lie 9.8 Å apart. There, at one mean-value k-point, away from Γ, VASP relaxed 33 defect structures with PBEsol, and then, with r²SCAN, the best at each charge that the defect held. A relaxation stops, often at its first step in the second functional, once it is predicted to gain under 4 meV more in the first or 8 meV in the second (16 after its first step), and that gain is counted. One that runs out of steps may have up to 50 meV left. The size correction (after Kumagai and Oba) uses a static permittivity of 12.6. Of the structures in PBEsol, 20 began from random distortions, at charges of +1, 0 and −1. Where PBEsol left other forms near the best there, the lowest few were relaxed in r²SCAN too. Last, two in PBEsol began from the best structure of a nearby charge. That stage found no clearly lower state that is counted.", "Only the nearest neighbours are listed, so longer bonds may be left out.", "Every value leaves out spin–orbit coupling, which in r²SCAN narrows the host's gap by 0.10 eV (8%).", "The host was relaxed with its symmetry kept. On a coarser k-mesh that both codes took, VASP's gap with the supercell's PAW files differs from our DFT code's in HSE06 by −0.017 eV (−1.0%), and in DD-RSH-CAM by −0.084 eV (−4.5%). The conduction-band bottom is set by our DFT code's gap, so depths below it from VASP's cells would change by as much against VASP's own.", "DD-RSH-CAM's share of exact exchange comes from the electronic permittivity in r²SCAN, and wasn't made self-consistent. Fitted to the screening in the random-phase approximation on r²SCAN's bands, its inverse range is 1.20 Å⁻¹.", "The search can still miss a lower structure. In 91 settled defects of a random sample, twelve further random starting structures at each charge that they held lowered the least energy at some Fermi level by over 0.1 eV in 11, in r²SCAN's first supercell. The median of those falls was 0.4 eV (17% of the gap), and the largest 1.9 eV. Counting unstable charges too, 27 of 424 states fell by over 0.1 eV. This record's values include no such further random structures.", "To scale any error here, 0.1 eV is 6% of this crystal's gap in HSE06. The tests and other runs of ours that the methods' notes cite mostly used earlier builds of the programs."], "on r²SCAN": ["Aligned by the mean electrostatic potential, HSE06's valence-band top lies 0.18 eV below r²SCAN's, and its conduction-band bottom 0.21 eV above r²SCAN's, whose gap is 1.28 eV with the supercell's settings. Unless it is said below, a deep level stays put while those edges move, so its depth changes by that edge's shift.", "With r²SCAN, VASP also relaxed the states that are stable or nearly so in a larger supercell, of 96 atoms whose images lie 13.9 Å apart, and corrected them likewise. That changed their energies by +0.01 eV at +1, 0.00 eV at 0 and −0.12 eV at −1. In that cell they and the perfect crystal were last relaxed with four k-points in place of one, which by itself changed their energies by up to 0.02 eV, except that a state with a trapped or a widely spread carrier kept one, and takes that change from a state without it. The results include those changes, while the structures are the first cell's. Any other charge takes the change of the nearest one that was repeated. Counting from the valence-band top, the first cell alone gave (+1/0) shallow, under 0.01 eV from the conduction-band bottom by a hydrogen-like model.", "The level (+1/0) is shallow: no deeper state of its electron was found by a search that began in PBEsol, and a hydrogen-like model with a calculated band mass of 0.099 free-electron masses binds it by under 0.01 eV. No negative state was found to be stable in the gap (though the crossing (+1/−1) lies only 0.01 eV inside the conduction band).", "At a charge of +1, it has 4 As at 2.46 Å, where Ga had 4 As at 2.46 Å.", "At a charge of −1 it or the atoms near it can rearrange, but the best such structure that was found misses being stable by 0.02 eV where it comes nearest: it has 3 As at 2.49 Å and 1 Al at 2.91 Å, where Ga had 4 As at 2.46 Å (of which 1 As is now 3.69 Å away), and lies 1.4 Å off the site.", "These energies put the crystal 3 meV per atom above its competing phases of other formulas, which is within the functional's error, so it is taken as level with them, which narrows the chemical potentials' range or fixes them.", "With the Fermi level less than 0.43 eV above the valence-band top its energy is below zero, so it would form until it had pushed the Fermi level back.", "The chemical potentials rest on energies at 0 K in r²SCAN, by our DFT code, of the elements, the host and any competing phases, each relaxed within its symmetry and searched for lower magnetic states in small cells. Those phases were picked from lists of known and predicted crystals by earlier calculations and learned potentials' estimates, so one may have been missed. Unmeasured cells that seem to be only the host with a little of the guest weren't counted.", "The formation energy depends only on the difference between the two chemical potentials, and other pairs may give the same."], "on HSE06": ["Our DFT code then relaxed the perfect cell and three of the defect's structures in HSE06, on the same lattice. The perfect cell's atoms hardly moved. The valence-band top and the gap of 1.67 eV are HSE06's by our DFT code for the crystal's own cell, whose atoms were relaxed likewise, but on a k-mesh and with its symmetry kept. That hardly changed the gap.", "A carrier that is widely spread in r²SCAN isn't shown to be localised in the hybrid. Such an electron's level is less sure.", "At each structure's end our DFT code searched for a lower electronic state, with the net spin free. The atoms were held in that search, so it can miss a state that is lower only once they have moved. For the states that count it found none more than 0.03 eV lower.", "With r²SCAN, VASP also relaxed the states that are stable or nearly so in a larger supercell, of 96 atoms whose images lie 13.9 Å apart, and corrected them likewise. That changed their energies by +0.01 eV at +1, 0.00 eV at 0 and −0.12 eV at −1. In that cell they and the perfect crystal were last relaxed with four k-points in place of one, which by itself changed their energies by up to 0.02 eV, except that a state with a trapped or a widely spread carrier kept one, and takes that change from a state without it. HSE06 wasn't run in that cell, and its energies at those charges are given the same changes. Any other charge takes the change of the nearest one that was repeated.", "As the Fermi level rises through the gap, the defect's charge goes from +1 to 0. (+1/0) lies 1.65 eV above the valence-band top and 0.02 eV below the conduction-band bottom. No negative state was found to be stable in the gap (though the crossing (0/−1) lies only 0.12 eV inside the conduction band).", "Counting from the valence-band top, the study from r²SCAN's energies, in the same gap, has (+1/0) shallow, under 0.01 eV from the conduction-band bottom by a hydrogen-like model.", "At a charge of +1, it has 4 As at 2.46 Å, where Ga had 4 As at 2.46 Å. At a charge of 0, with one unpaired electron and 52% of the atoms' spin on one Ge and four As, it has 4 As at 2.52 Å, where Ga had 4 As at 2.46 Å.", "At a charge of −1 it can rearrange, but the best such structure that was found misses being stable by 0.12 eV where it comes nearest: it has 3 As at 2.48 Å and 1 Al at 2.91 Å, where Ga had 4 As at 2.46 Å (of which 1 As is now 3.62 Å away), and lies 1.4 Å off the site.", "The defect's own relaxation in HSE06 gained 0.00 eV at +1, 0.00 eV at 0 and 0.02 eV at −1."], "on DD-RSH-CAM": ["Our DFT code then relaxed the perfect cell and three of the defect's structures in DD-RSH-CAM, on the same lattice. The perfect cell's atoms moved by up to 0.01 Å, which gained 0.01 eV, and the defect's structures were given the same moves beforehand. The valence-band top and the gap of 1.89 eV are DD-RSH-CAM's by our DFT code for the crystal's own cell, whose atoms were relaxed likewise, but on a k-mesh and with its symmetry kept. That widened the gap by 0.01 eV. DD-RSH-CAM's share of exact exchange falls from 100% at short range to 9% at long range, which is the inverse of the crystal's electronic permittivity, and is half way between at 0.4 Å.", "A carrier that is widely spread in r²SCAN isn't shown to be localised in the hybrid. Such an electron's level is less sure.", "At each structure's end our DFT code searched for a lower electronic state, with the net spin free. The atoms were held in that search, so it can miss a state that is lower only once they have moved. For the states that count it found none more than 0.03 eV lower.", "With r²SCAN, VASP also relaxed the states that are stable or nearly so in a larger supercell, of 96 atoms whose images lie 13.9 Å apart, and corrected them likewise. That changed their energies by +0.01 eV at +1, 0.00 eV at 0 and −0.12 eV at −1. In that cell they and the perfect crystal were last relaxed with four k-points in place of one, which by itself changed their energies by up to 0.02 eV, except that a state with a trapped or a widely spread carrier kept one, and takes that change from a state without it. DD-RSH-CAM wasn't run in that cell, and its energies at those charges are given the same changes. Any other charge takes the change of the nearest one that was repeated.", "As the Fermi level rises through the gap, the defect's charge goes from +1 to 0, then −1. (+1/0) lies 1.71 eV above the valence-band top and 0.18 eV below the conduction-band bottom. (0/−1) lies 1.84 eV above the valence-band top and 0.05 eV below the conduction-band bottom.", "Counting from the valence-band top, the study from r²SCAN's energies, in HSE06's gap of 1.7 eV, has (+1/0) shallow, under 0.01 eV from the conduction-band bottom by a hydrogen-like model.", "At a charge of +1, it has 4 As at 2.45 Å, where Ga had 4 As at 2.46 Å. At a charge of 0, with one unpaired electron and 49% of the atoms' spin on one Ge and four As, it has 4 As at 2.52 Å, where Ga had 4 As at 2.46 Å. At a charge of −1, it has 3 As at 2.48 Å and 1 Al at 2.91 Å, where Ga had 4 As at 2.46 Å (of which 1 As is now 3.59 Å away), and lies 1.4 Å off the site.", "The defect's own relaxation in DD-RSH-CAM gained 0.01 eV at +1, 0.00 eV at 0 and 0.03 eV at −1.", "The following capture's numbers are only for information, and aren't settled, since a carrier has a wide orbital, which so small a cell confines. At a charge of 0 the defect can capture a hole from the valence-band top, which frees 1.71 eV. The atoms then move, by 1.6 amu^½ Å in mass-weighted distance, and give 0.16 eV to phonons, so the emission peaks at 1.55 eV. Of that relaxation, 0.03 eV is the correction for the cell's size, mostly for the ions' polarisation beyond it. The motion and its forces are only those within the cell. By the forces that set off that motion, the phonons' mean energy is 28 meV, and so the Huang–Rhys factor is 5.7. That makes the band 0.16 eV wide at half its height in the cold, and 0.22 eV at 300 K. The two states' parabolas cross 3.8 eV up, which is the classical barrier to capture without light. Any error in DD-RSH-CAM's gap passes into these energies.", "The charge 0 is stable by only 0.07 eV, which is within this method's error, so it may not be stable at all. The level (0/−1) lies so near the conduction-band bottom that the charge −1 may not be stable."]}, "run_times": ["HSE06 single point, with a search for lower states, in our DFT code (48 atoms): 113 s on 8 vCPUs (AMD EPYC).", "HSE06 relaxation, with a search for lower states, in our DFT code, 4 runs (48 atoms): 70 to 696 s each on 8 vCPUs (AMD EPYC, Intel Xeon).", "HSE06 band edges of the host in our DFT code (8 atoms): 5 s on 16 vCPUs (AMD EPYC).", "HSE06 relaxation of the host's own cell in our DFT code (8 atoms): 14 s on 8 vCPUs (AMD EPYC).", "HSE06 band edges of the host in our DFT code (8 atoms): 12 s on 8 vCPUs (AMD EPYC).", "DD-RSH-CAM single point, with a search for lower states, in our DFT code, 2 runs (48 atoms): 60 to 141 s each on 8 vCPUs (AMD EPYC).", "DD-RSH-CAM relaxation, with a search for lower states, in our DFT code, 4 runs (48 atoms): 105 to 314 s each on 8 vCPUs (AMD EPYC).", "DD-RSH-CAM band edges of the host in our DFT code (8 atoms): 8 s on 16 vCPUs (AMD EPYC).", "DD-RSH-CAM relaxation of the host's own cell in our DFT code (8 atoms): 29 s on 8 vCPUs (Intel Xeon).", "DD-RSH-CAM band edges of the host in our DFT code (8 atoms): 76 s on 8 vCPUs (Intel Xeon).", "HSE06 single point of a reference in our DFT code, 2 runs (2 to 4 atoms): 16 to 23 s each on 8 vCPUs (AMD EPYC).", "r²SCAN single point, with a search for lower states, in our DFT code, 2 runs (48 atoms): 27 to 33 s each on 8 vCPUs (AMD EPYC).", "r²SCAN single point of a reference in our DFT code, 2 runs (2 to 4 atoms): 4 s each on 8 vCPUs (AMD EPYC)."]}